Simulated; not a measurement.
{"formula": "Ca3Rh4Ge13", "space_group": "Pm-3n", "property": "Bader charges", "method": {"name": "r²SCAN, with Bader's analysis of the density", "program": "our DFT code", "known_error": "In our tests on over 100 crystals, our DFT code's and VASP's mean charges of an element differed by 0.01 e in the median, and by about 0.3 e at most, in perchlorates, where our DFT code's match a calculation with all the electrons."}, "notes": ["Sites are numbered by element in the order of the structure's list, and are given only where an element's atoms differ by 0.05 e or more.", "A Bader charge is not an oxidation state: in a salt it's usually smaller, and in an alloy it also counts how the atoms share the space.", "Our own script averages the atoms' charges, and gives any maximum of the density on a bond between two like atoms of a non-metal or metalloid to those atoms.", "Electrons between the atoms, as in an electride, count as an atom's unless the density has a maximum there."], "values": {"mean_charges_e": {"Ca": 1.39, "Rh": -0.86, "Ge": -0.06}, "charges_of_unlike_sites_e": {"Ge1": -0.22, "Ge2": -0.04}, "mean_basin_volumes_Å3": {"Ca": 13.0, "Rh": 19.2, "Ge": 19.3}}, "structure": {"cell": {"a": 9.021}, "sites": [["Ca", "6c", 0.25, 0, 0.5], ["Rh", "8e", 0.25, 0.25, 0.25], ["Ge", "2a", 0, 0, 0], ["Ge", "24k", 0, 0.1439, 0.2969]], "relaxed_in": "r²SCAN", "starting_structure": "a calculated one from the Materials Project"}, "ground_state": {"method": "r²SCAN", "program": "our DFT code", "energy_above_hull_meV_per_atom": 89, "magnetic_order": "none"}, "run_times": {"this_property": ["Our DFT code, r²SCAN single point with Bader charges (40 atoms, 128 k-points): 55 s on 16 vCPUs (AMD EPYC)."]}}